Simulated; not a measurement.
{"formula": "SiB6", "space_group": "Pm-3m", "property": "the elastic constants, and the bulk, shear and Young's moduli, in a hybrid", "method": {"name": "small strains in a hybrid, starting from the crystal as relaxed in PBE0", "program": "dft", "run_in": "PBE0", "as_run": ["The DFT code strained the relaxed crystal in PBE0. Its stresses aren't corrected for its coarse k-mesh, since r²SCAN's gap is so narrow that a strain may close it."], "by_quantity": ["elastic constant C₁₁, elastic constant C₁₂, elastic constant C₁₃, elastic constant C₃₃, elastic constant C₄₄, elastic constant C₆₆: PBE0; from a calculation that gave no moduli"], "in_general": "The crystal is strained slightly along each independent direction, in the hybrid that relaxed it and its own magnetic order. Each cell's atoms are relaxed on a coarse k-mesh, and r²SCAN's change of stress on a fine one corrects for that, except in a magnetic or correlated insulator, or where a strain nearly closes r²SCAN's gap. The moduli are Hill's means at 0 K. The DFT code relaxes the crystal and each strained cell's atoms, and gives the stresses. Our own scripts combine them and fit the constants."}, "caution": "Some of these results are doubtful; see the notes after them.", "values": {"bulk_modulus_in_GPa": null, "shear_modulus_in_GPa": null, "Young's_modulus_in_GPa": null}, "structure": {"cell": {"a": 4.113}, "sites": [["Si", "1a", 0, 0, 0], ["B", "6f", 0.2008, 0.5, 0.5]], "relaxed_in": "PBE0", "starting_structure": "a calculated one from the Materials Project"}, "notes_on_the_results": {"notes": ["The DFT code strained the relaxed crystal in PBE0. Its stresses aren't corrected for its coarse k-mesh, since r²SCAN's gap is so narrow that a strain may close it.", "Elastic constants in GPa (atoms relaxed under strains of about 1%): C₁₁ = 439, C₁₂ = 20.8, C₄₄ = −11.4.", "The crystal is mechanically unstable, and has no moduli: the strain ε₆ lowers its energy."], "on_the_method": {"caveats": ["The crystal is mechanically unstable, and has no moduli: the strain ε₆ lowers its energy.", "This cubic structure comes from an early report, and calculations find it mechanically unstable. Real SiB₆ is a far larger, disordered orthorhombic crystal."]}}, "run_times": {"this_calculation": ["PBE0 relaxation in a fixed cell for the elastic constants, 3 runs (7 atoms, 108 k-points): from 5 s (3 steps) to 9 s (4 steps) on 16 vCPUs, summing to 20 s."]}}